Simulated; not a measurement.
{"step": "P2* → 2 P*", "face": "Ru(10-15)", "about": "Part of a survey of atoms and small clusters of C, B, Si and P, some with N or O, which a precursor or co-reactant might leave in the thermal atomic layer deposition of Ru on itself. The slab was cut from the crystal at rev-vdW-DF2's lattice (a = 2.711, c = 4.276 Å), and is 7.2 Å thick, with its lowest 50% of atoms held. It has narrow (0001) terraces, between steps of both close-packed sorts. In rev-vdW-DF2's tests of this slab with Cl, CO and an adatom, a finer k-mesh than the energies' moved an energy of adsorption by up to 0.01 eV (0.6%), a wider cell (where the site was the same) by 0.01 eV (0.6%), and more held layers by 0.13 eV (7.0%), where the percentages are of those energies' mean size.", "method": "Plane-wave PAW DFT in our DFT code. rev-vdW-DF2 made the structures and vibrations, from starts that learned potentials proposed, and r²SCAN+rVV10, optB88-vdW and RPBE are single points on those structures. optB88-vdW is close kin to rev-vdW-DF2, so their agreement shows little, and RPBE has no dispersion, so it binds large fragments too weakly. A star marks what is adsorbed. Each fragment is alone in its cell on a clean face, where a film that grows is crowded and rough. Energies are electronic, with no zero-point energy unless they say so. The slab is Ru80, with its lowest 40 atoms held, in a cell of 1.35 nm² by 22.5 Å, with a dipole correction. Its k-mesh is 2×2 shifted for structures and 3×3 for energies, which are extrapolated from a Gaussian smearing of 0.2 eV. Each energy had a search for lower electronic states. rev-vdW-DF2's also tested for a magnet, and the other methods have spin only where it found one. Wavenumbers are with the slab held still, so by the reduced mass the stretch of a bond to one of its atoms is too low, by up to about half where that atom is much the lighter. Reactants and products are each at their lowest found, and apart, from runs that aren't among those timed here. Atoms count as bonded within 1.22 times the sum of their covalent radii plus 0.1 Å, and hollows of different stacking aren't told apart.", "search": "The learned potential PET-MAD began 18 scans and 40 guesses with the bonds half made, and refined the lowest, which it also tried at 24 other places. Another learned potential climbed from 32 copies of the lowest tops. DFT tried 2 of the lowest paths, and a lower one may exist. Moves between sites and conformers are taken to be faster than the step. One calculator jumped between all these structures, which is the likely cause of any warning on its trajectory's energy.", "known_errors": ["Against 15 barriers of small molecules on Ru, Rh, Ir and NiAl, derived from measurements (three are those of functionals that match molecular beams, one of them RPBE), the mean absolute error was 0.41 eV (46% of the mean size) in rev-vdW-DF2, 0.50 (55%) in r²SCAN+rVV10, 0.35 (39%) in optB88-vdW and 0.16 (18%) in RPBE. On average rev-vdW-DF2 put the 7 from the gas 0.56 eV (77%) too low, the 5 splittings on the surface 0.29 eV (31%) too low and the 3 recombinations 0.28 eV (22%) too high. In rev-vdW-DF2, 29 differences between them of over 0.2 eV (0.87 on average) were 58% off, and 86% had the right sign. So rev-vdW-DF2 missed our pass mark (0.2 eV and 25%, with differences under 50% off and 85% right in sign). RPBE met it. Trends between faces are barely tested. No measured case had a halogen, a precursor or a large ligand, or was on Mo or a silicide.", "No measured case had B, Si, P, a bare cluster or a C–C scission, and the error in an energy of formation grows with each atom.", "A random 162 steps were searched again on PET-MAD alone, about three times as hard and from another seed. In rev-vdW-DF2 its top was over 0.1 eV lower (about 14% of a typical barrier) in 24, and that much higher in 11. Only 10 of the lower ones were converged saddles that lead to the products, and those were at most 0.5 eV lower.", "As a test of the program alone, VASP made r²SCAN+rVV10 single points on the same structures for 1099 steps of smaller fragments without spin. Its barriers differed from our DFT code's by a mean 0.004 eV (0.6% of their mean size), and by at most 0.03."], "outcome": "The top is a saddle that was converged on DFT's forces, with a negative curvature along its mode. DFT relaxations from its two sides gave the structures before and after it. Those could stop at 0.05 eV/Å, so either may be a shelf and no true minimum.", "top_above_the_reactants_eV": {"rev-vdW-DF2": 0.0, "r²SCAN+rVV10": 0.03, "optB88-vdW": -0.01, "RPBE": -0.01, "range": "0.04 eV, of values near zero (0.04 eV without RPBE)"}, "reaction_energy_eV": {"rev-vdW-DF2": -1.78, "r²SCAN+rVV10": -1.91, "optB88-vdW": -1.75, "RPBE": -1.77, "range": "0.16 eV, 9% of their mean size (0.16 eV without RPBE)", "signs": "agree"}, "rates": {"about": "By transition-state theory, at kT/h over the highest in free energy of the top and the two sides, with no tunnelling, diffusion or count of equivalent paths. Where two fragments meet, a constant is per site, and is to be multiplied by both coverages. The adsorbate's atoms vibrate harmonically on a rigid slab, with imaginary modes and those under 50 cm⁻¹ raised to that, which understates the entropy of what is loosely bound.", "°C": [200, 300, 400], "forward": {"rev-vdW-DF2_zero_point_change_to_the_top_eV": -0.01, "rev-vdW-DF2_prefactor_over_the_top_at_300_°C_per_s": "3.0e+12", "log10_rate_constant_per_s": {"rev-vdW-DF2": [12.5, 12.5, 12.5], "r²SCAN+rVV10": [12.2, 12.3, 12.3], "optB88-vdW": [12.7, 12.7, 12.6], "RPBE": [12.7, 12.6, 12.6], "range": [0.5, 0.4, 0.3], "range_without_RPBE": [0.5, 0.4, 0.3]}}, "backward": {"rev-vdW-DF2_zero_point_change_to_the_top_eV": -0.01, "rev-vdW-DF2_prefactor_over_the_top_at_300_°C_per_s": "4.1e+12", "log10_rate_constant_per_s": {"rev-vdW-DF2": [-6.3, -3.0, -0.6], "r²SCAN+rVV10": [-8.0, -4.4, -1.8], "optB88-vdW": [-5.8, -2.6, -0.3], "RPBE": [-6.1, -2.8, -0.5], "range": [2.2, 1.8, 1.5], "range_without_RPBE": [2.2, 1.8, 1.5]}}}, "in_rev-vdW-DF2": {"apart": {"P2*": "P to 3 Ru; P to 4 Ru", "P*": "P to 5 Ru"}, "along_the_path": {"before": {"eV_against_the_top_on_the_structures_mesh": 0.0, "parting_P1–P2_Å": 2.3, "bonded": "P to 3 Ru; P to 4 Ru"}, "top": {"eV_against_the_top_on_the_structures_mesh": 0.0, "parting_P1–P2_Å": 2.38, "bonded": "P to 3 Ru; P to 5 Ru"}, "after": {"eV_against_the_top_on_the_structures_mesh": -0.62, "parting_P1–P2_Å": 3.32, "bonded": "P to 3 Ru; P to 5 Ru"}}, "at_the_top": {"bonds_to_the_slab_Å": {"P1–Ru(s)": [2.32, 2.33, 2.92], "P2–Ru(s)": [2.38, 2.41, 2.42, 2.42, 2.91]}, "own_bonds_Å": {"P1–P2": 2.38}, "bader_charge_e": -0.3, "bader_charges_e": {"P1": -0.1, "P2": -0.21}, "work_function_eV": {"clean": 4.87, "with_it": 4.93}, "d_band_centre_of_the_bonded_atoms_when_clean_eV": -1.46, "largest_move_of_a_slab_atom_Å": 0.08, "wavenumbers_cm-1": "30 190 217 239 274 318", "structure_Å": "P1 0.00 0.00 1.01; P2 2.03 -1.10 0.44; Ru(s) 1.46 0.21 -1.51; Ru(s) -0.62 -1.44 -0.70; Ru(s) -0.88 1.32 -0.69; Ru(s) 1.76 -2.54 -1.48; Ru(s) 4.06 -2.28 -0.10; Ru(s) 3.76 0.44 -0.11"}}, "doubts": ["Some of these results are doubtful; see the notes after them."], "notes_on_the_results": {"doubts": ["On a rigid slab the saddle has no imaginary mode, so its lowest one is left out of the rates."]}, "run_times": ["a search for a fragment's poses with the learned potential PET-MAD (82 atoms): 193 s on 16 vCPUs (AMD EPYC).", "a search for a step's saddles with the learned potential PET-MAD (82 atoms): 677 s on 16 vCPUs (AMD EPYC).", "rev-vdW-DF2 search for a saddle and its ends in our DFT code, with the learned potential PET-MAD choosing the steps (82 atoms): 1,703 s on 16 vCPUs (Intel Xeon).", "rev-vdW-DF2 relaxation of a slab in our DFT code (80 atoms): 45 s on 16 vCPUs (AMD EPYC).", "rev-vdW-DF2 single point on a slab in our DFT code, with a search for lower electronic states, 3 runs (80 to 82 atoms): 29 to 621 s each on 16 vCPUs (AMD EPYC, Intel Xeon).", "r²SCAN+rVV10 single point on a slab in our DFT code, with a search for lower electronic states, 2 runs (80 to 82 atoms): 156 to 368 s each on 16 vCPUs (AMD EPYC, Intel Xeon).", "optB88-vdW single point on a slab in our DFT code, with a search for lower electronic states, 2 runs (80 to 82 atoms): 54 to 57 s each on 16 vCPUs (AMD EPYC).", "RPBE single point on a slab in our DFT code, with a search for lower electronic states, 2 runs (80 to 82 atoms): 37 to 52 s each on 16 vCPUs (AMD EPYC).", "searches for saddles and their ends with a learned potential, and not DFT (82 atoms): 9 s on one shared H100.", "rev-vdW-DF2 force constants of an adsorbate by finite differences in our DFT code (82 atoms): 291 s on 16 vCPUs (Intel Xeon)."]}